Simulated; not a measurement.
{"film": "amorphous Ga–Zn oxide (Ga:Zn = 5:1)", "defect": "one added H", "series": "Added H atoms in amorphous Ga–Zn oxide (Ga:Zn = 5:1), from site to site", "method": "Plane-wave PAW DFT in our DFT code, at the one k-point (¼, ¼, ¼) and at the film's own fixed lattice. r²SCAN found the structures, with the middle of a smooth cutoff at 330 eV in the searches and then at 540 eV. HSE06, DD-PBE0 and HISS are single points at those structures, at 510 eV. DD-PBE0 has 1/ε∞ = 0.309 of exact exchange, by the film's calculated ε∞, and HISS is a double range-separated hybrid. An even number of electrons was relaxed without spin, and then tested for a lower magnetic state in r²SCAN, but in the hybrids only at saddles with a narrow gap. \"HSE06, relaxed\" is no single point, but has each structure converged again in HSE06. At each charge DFT relaxed starting structures about the site, and for a full shell that stayed there a learned potential proposed more. The lowest form at the site was taken, which needn't be the lowest in the cell. Where hops were searched, it then settled, step by step, into any lower minimum that it reaches with its electrons kept, either over less than 0.2 eV or, if that minimum is no hop away, by a way no higher than its lowest hop. Values are for the settled form unless they say otherwise. H was searched throughout one sphere, of radius 3.5 Å about an O, so its forms lie at different places. At +1 it's a hydroxyl. At −1 it was searched as H⁻ on metal, and separately as a hydroxyl beside two electrons that metals trap within 4.2 Å of the H, and a level takes the lower of those in each method unless it says otherwise. That second search mostly began by drawing two metals together as the O between them made way. It had no learned potential, hops or settling, so how fast its form arises is unknown, and charge 0 wasn't started from it. A formation energy has the Fermi level at the conduction edge, counts O from ½O₂ and H from ½H₂ at rest, and has Kumagai and Oba's correction for a charge's images. A level (q/q′) is the Fermi level at which those charges tie. Levels are counted from the same method's conduction edge in the perfect cell, with its atoms at rest, so a negative one is in the gap and a positive one in the band. That edge is at Γ, from a 2×2×2 mesh. Electrons that spread over more than a quarter of the atoms are the band's, and give no value. Atoms' shares and charges, lengths and harmonic wavenumbers are r²SCAN's. A free energy adds the ideal gas and three modes for each atom that comes or goes, and no other change in the film's vibrations or edges. To see whether the glass itself had relaxed, each full shell's form was undone, with any missing O put back in the best of up to 25 holes. A form one hop away wasn't, and may include such a gain. It's the end of one of the lowest few hops, and others may end lower. In, Ga and Zn count as bonded to O within 2.65, 2.35 and 2.5 Å, and to H within 2.45, 2.2 and 2.25. A bond to O is broken or made if it passes that by 0.15 Å on both sides. Coordinates are in Å from the O, the vacant site, the H or the middle of two H.", "film's_making": "The film is modelled by 8 cubic, periodic and stoichiometric cells of 174 atoms, with no surface and no hydrogen of their own. A learned potential cooled each from a melt, at 10 K/ps from 1,900 to 700 K, at no pressure. r²SCAN relaxed the cells to zero pressure, though a cube keeps a shear stress of about 1 GPa, and aged them: it put a vacancy (neutral, and +2) or a proton at each O, or a hydride beside each metal atom, relaxed, undid that and relaxed again, and kept any form that was over 0.04 eV lower with no O–O or metal–metal bond. A wider search can still find lower ones. A sputtered or ALD film isn't made so, and its structure may differ.", "known_errors": "At 34 sites r²SCAN's search was repeated with twice the effort and another seed. Of their 60 forms, 49 kept their energy within 0.05 eV. Seven came out lower, by up to 0.4 eV (about 30% of r²SCAN's gap), and four higher, by up to 0.75. Forms in five compositions were relaxed again in cells eight times as large, in r²SCAN at the lower cutoff and with no new search. Some bare vacancies then gave their electrons to the band, and fell by 0.4 to 1.5 eV (30% of r²SCAN's gap or more), so the small cell can hold forms that a film wouldn't. They were all three neutral ones whose filled level lay within 0.3 eV of the conduction edge, three of 13 from there to 0.7, and seven of nine at +1 within 0.6, but none of 13 deeper forms. With electrons kept at the defect, 39 levels moved by 0.05 eV (root mean square; 4% of that gap), and 81 formation energies by 0.06, but 20 others, in which more than five atoms move over 0.5 Å, by 0.18 (15%). At the same structures, 16 r²SCAN levels differed in VASP by 0.04 eV, and 40 formation energies by 0.07 (root mean squares; 3 and 5% of the gap). From each method's conduction edge, 29 levels lay on average 0.57 eV higher in r²SCAN than in the RPA with G₀W₀'s edge, and 0.40 higher in HSE06 (19 and 14% of G₀W₀'s gap). DD-PBE0's and HISS's differed from the RPA's by 2 and 5% of it (root mean squares), though their gaps are 17% wider. Those tests were made before the hydroxyl was searched at −1. With about twice the starts its energy stayed within 0.05 eV at 17 of 24 sites, fell at six, by up to 0.3 eV (about 25% of r²SCAN's gap), and rose at one, by 0.4. A site then also starts from the whole cell's other minima, which lowered about one in eight, by a median of 0.3 eV and up to 1.2. Others may be missed by as much. In cells eight times as large, 20 forms with two electrons trapped beside one H were relaxed again too. Five of the nine whose filled level lay over r²SCAN's conduction edge or within 0.3 eV of it gave them to the band, but none of 11 deeper ones. With their electrons kept, their levels moved by 0.05 eV (root mean square; 3% of r²SCAN's gap). With the hydroxyl, 13 r²SCAN levels differed in VASP by 0.02 eV (2% of the gap), and 11 lay on average 0.57 eV over the RPA's, HSE06's 0.36 over, DD-PBE0's 0.04 under and HISS's 0.06 over (19, 12, 1 and 2% of G₀W₀'s gap). The correction for images puts its whole charge at the H, which by a model of two point charges lowers its level by about 0.02 eV.", "lab_check": "We found no measured thermodynamic level or formation energy of this defect in an amorphous film, so those and their trends with composition are unchecked. r²SCAN and HSE06 make H a shallow donor in crystalline ZnO, In₂O₃ and β-Ga₂O₃, as H or muonium is observed to be, while DD-PBE0 and HISS put its (+1/−1) level 0.3 eV under β-Ga₂O₃'s conduction edge. In dense amorphous InGaZnO₄ each method makes the lowest H⁺ stabler than the lowest H⁻ up to the conduction edge, in all eight cells, and in HSE06 no neutral atom was stable at any of 58 sites, as measured carriers and muons imply. A hydroxyl beside two trapped electrons, which was searched after that check, is stabler than the cell's lowest H⁺ at the edge in one of them in DD-PBE0 and HISS, and in none in r²SCAN or HSE06. With no bar set, H⁻'s filled level there (at the 50 or so sites where it stood out from the valence band) was on average 27% shallower in HSE06 than a measured state that grows with H but may be OH's, and 3 to 6% deeper in HISS and DD-PBE0. Five of hydrogen's harmonic wavenumbers in crystalline ZnO and In₂O₃ were 5.3% from measured ones in r²SCAN (root mean square, with the stretches' anharmonicity taken out), which just misses our bar of 5%. HSE06's gap of amorphous InGaZnO₄ is 21% under measured ones, and DD-PBE0's and HISS's are 8 to 9% over.", "cell": {"atoms": "Ga60 Zn12 O102", "side_Å": 12.77, "film's_density_g/cm³": 5.2}, "site": "cell 1, site 122, an O that was chosen at random, apart from its cell's others", "cell's_gap_eV": {"r²SCAN": 2.16, "HSE06": 3.38, "DD-PBE0": 4.69, "HISS": 4.34, "HSE06, relaxed": 3.43}, "calculated_static_permittivity_in_the_correction": 11.0, "charges": [{"charge": "+1", "starting_structures": "58, of which 21 went to another place or bonding", "hydrogen_is": "a hydroxyl", "hydrogen": [{"nearest_O_Å": 0.97, "next_O_Å": 2.28, "between_those_O_Å": 3.24, "nearest_O's_metals": "Ga at 2.08 Å (5 O), Ga at 2.10 Å (5 O), Ga at 2.14 Å (5 O)", "Bader_charge_e": 0.59}], "from_the_chosen_site_Å": 2.36, "film's_change": {"furthest_move": "Zn by 1.35 Å", "move_over_0.5_Å": "1 Zn, 1 Ga and 1 O", "bonds_broken": "2 Ga–O and 2 Zn–O", "bonds_made": "1 Ga–O and 1 Zn–O"}, "atoms_within_3.5_Å_xyz": "H 0.00 0.00 0.00; O 0.05 -0.55 0.80; O -0.47 1.41 -1.73; O -2.36 -0.04 -0.24; O 2.23 -0.49 -0.81; Ga 1.64 -1.86 0.23; Zn 1.46 0.87 -1.86; Ga -1.92 -0.94 1.33; O 0.08 2.18 1.27; Zn -1.52 2.03 0.01; Ga 0.30 0.75 2.43; Zn -1.49 -0.07 -2.62; O -0.45 -1.66 -2.48; O -1.30 -0.13 2.99; O 0.63 -3.27 -0.51", "H's_wavenumbers_cm⁻¹": [3665, 954, 780], "formation_energy_eV": {"r²SCAN": 0.0, "HSE06": 0.26, "DD-PBE0": 0.79, "HISS": 0.61, "HSE06, relaxed": 0.29}, "of_which_the_images'_correction_in_r²SCAN_eV": 0.09, "to_add_for_a_free_energy_eV": {"for its H, against 0.05 bar of H₂": {"100 °C": 0.45}}}, {"charge": "0", "searched_without": "any start from the hydroxyl beside trapped electrons, which with one electron may be a form too, and the lowest", "starting_structures": "2, of which 2 gave electrons to the conduction band", "no_form": "r²SCAN found none here, and the hybrids weren't tried."}, {"charge": "−1", "searched_as": "H⁻ on metal", "starting_structures": "45, of which 6 went to another place or bonding and 4 gave electrons to the conduction band", "hydrogen_is": "H on metal", "hydrogen": [{"nearest_O_Å": 2.364, "its_metals": "Ga at 1.55 Å (4 O)", "Bader_charge_e": -0.4}], "from_the_chosen_site_Å": 1.8, "film's_change": {"furthest_move": "O by 0.89 Å", "move_over_0.5_Å": "1 O", "bonds_broken": "1 Ga–O", "bonds_made": "1 Ga–O"}, "atoms_within_3.5_Å_xyz": "H 0.00 0.00 0.00; Ga -0.09 0.60 1.43; O 0.26 -2.35 0.07; Ga 1.03 -1.61 -1.51; O -0.87 2.27 0.38; O 1.44 0.10 -2.22; O 0.50 -1.00 2.42; Ga 1.72 -1.91 1.37; O 2.50 1.45 0.84; Ga -2.16 1.92 -0.90; O 2.65 -1.49 -0.38; O -1.76 0.91 2.35; Zn 0.48 1.73 -2.58; Ga -1.27 -2.79 0.98; O -0.51 -1.79 -2.68; O -1.56 1.30 -2.57; O 0.73 1.49 2.96; O -2.63 -1.61 1.46; O -3.37 0.59 -0.33; Ga -3.15 0.17 1.47", "H's_wavenumbers_cm⁻¹": [1917, 912, 462], "highest_filled_Kohn–Sham_level_with_over_8%_on_H,_where_near_or_over_the_valence_edge_eV": {"r²SCAN": -1.84, "HSE06": -2.88, "DD-PBE0": -4.15, "HISS": -3.8, "HSE06, relaxed": -2.88}, "formation_energy_eV": {"r²SCAN": 0.79, "HSE06": 0.62, "DD-PBE0": 0.08, "HISS": 0.25, "HSE06, relaxed": 0.6}, "of_which_the_images'_correction_in_r²SCAN_eV": 0.15, "to_add_for_a_free_energy_eV": {"for its H, against 0.05 bar of H₂": {"100 °C": 0.32, "250 °C": 0.43}}}, {"charge": "−1", "searched_as": "a hydroxyl beside two trapped electrons", "starting_structures": "83, of which 15 went to another place or bonding, 8 gave electrons to the conduction band and 8 trapped their charge elsewhere in the film", "hydrogen_is": "a hydroxyl", "hydrogen": [{"nearest_O_Å": 0.974, "next_O_Å": 2.15, "between_those_O_Å": 2.97, "nearest_O's_metals": "Ga at 1.92 Å (4 O), Ga at 2.17 Å (4 O)", "Bader_charge_e": 0.57}], "trapped_electrons": {"of_the_highest_filled_level": "Ga with 3 O has 23% (and gains 0.69 e), Ga with 4 O has 17% (and gains 0.48 e)", "closest_of_those_metals": "Ga–Ga at 2.48 Å, against 3.07 in the perfect film"}, "from_the_chosen_site_Å": 3.47, "film's_change": {"furthest_move": "O by 1.85 Å", "move_over_0.5_Å": "2 O, 1 Ga and 1 Zn", "bonds_broken": "3 Ga–O and 2 Zn–O", "bonds_made": "3 Ga–O and 1 Zn–O"}, "atoms_within_3.5_Å_xyz": "H 0.00 0.00 0.00; O -0.08 0.46 0.86; O 0.30 -1.98 -0.80; Ga -1.73 -0.32 1.49; O 1.21 0.74 -1.84; Zn 0.15 2.17 -1.00; Ga 1.89 -0.96 -1.33; Ga 1.92 0.47 1.70; Ga 0.48 -2.42 1.00; O -2.80 -0.43 0.02; O 2.97 -0.09 0.16; O 1.80 -1.51 1.84; O -1.08 -2.00 1.95; O -1.72 2.37 -1.25; Ga -3.09 1.09 -1.16", "H's_wavenumbers_cm⁻¹": [3587, 1012, 689], "trapped_electrons'_Kohn–Sham_level_eV": {"r²SCAN": -1.57, "HSE06": -2.35, "DD-PBE0": -3.52, "HISS": -3.04, "HSE06, relaxed": -2.34}, "formation_energy_eV": {"r²SCAN": 1.17, "HSE06": 0.99, "DD-PBE0": 0.51, "HISS": 0.8, "HSE06, relaxed": 0.96}, "of_which_the_images'_correction_in_r²SCAN_eV": 0.08, "to_add_for_a_free_energy_eV": {"for its H, against 0.05 bar of H₂": {"100 °C": 0.44}}, "relaxed_at_+1,_in_r²SCAN_at_the_lower_cutoff": {"over_the_form_given_at_+1_eV": 3.16, "film's_furthest_atom_from_its_first_place_Å": 1.6}}], "level_(+1/−1)_from_the_conduction_edge_eV": {"r²SCAN": 0.4, "HSE06": 0.18, "DD-PBE0": -0.36, "HISS": -0.18, "HSE06, relaxed": 0.16}, "that_level_with_each_form_at_−1_eV": {"searched as H⁻ on metal": {"r²SCAN": 0.4, "HSE06": 0.18, "DD-PBE0": -0.36, "HISS": -0.18, "HSE06, relaxed": 0.16}, "searched as a hydroxyl beside two trapped electrons": {"r²SCAN": 0.58, "HSE06": 0.36, "DD-PBE0": -0.14, "HISS": 0.09, "HSE06, relaxed": 0.34}}, "stable_charge_at_the_conduction_edge,_before_any_hop": {"r²SCAN": "+1", "HSE06": "+1", "DD-PBE0": "−1", "HISS": "−1", "HSE06, relaxed": "+1"}, "those_methods_agree_on_it": false, "notes": ["At charge +1, the film doesn't go back once the defect is undone, but in r²SCAN stays 0.12 eV over where it began.", "In the second form at −1, a start whose charge was trapped further off, and so doesn't count as this defect's, lay 0.4 eV lower in the search.", "In the second form at −1, the film doesn't go back once the defect is undone, but in r²SCAN stays 2.20 eV over where it began."], "note_on_the_runs": "A run of rough relaxations has up to four, with the time of all and the steps of the longest.", "run_times": ["rough r²SCAN relaxations of a search, in our DFT code, 50 runs (174 to 175 atoms): 63 to 2,893 s each on 4 vCPUs (AMD EPYC, AMD EPYC 9755, Intel Xeon).", "relaxations with a learned potential, and not DFT, 2 runs (175 atoms): 5 to 6 s each on one shared H100.", "r²SCAN relaxation and single point, in our DFT code, 4 runs (174 to 175 atoms): 271 to 620 s each on 8 vCPUs (AMD EPYC 9755, Intel Xeon).", "single points in HSE06, DD-PBE0, HISS, with the search for lower states, in our DFT code, 4 runs (174 to 175 atoms): 38 to 40 s each on one H100.", "HSE06 relaxation and single point, in our DFT code, 4 runs (174 to 175 atoms): 21 to 28 s each on one H100.", "r²SCAN force constants by finite differences, in our DFT code, 3 runs (175 atoms): 412 to 691 s each on 8 vCPUs (AMD EPYC 9755).", "the molecule H₂ in each method, in our DFT code (2 atoms): 41 s on one H200.", "rough r²SCAN relaxations of a search, in our DFT code, 3 runs (175 atoms): 309 to 557 s each on 8 vCPUs (AMD EPYC 9755, Intel Xeon).", "rough r²SCAN relaxations of a search, in our DFT code, 2 runs (174 to 175 atoms): 14 to 16 s each on one H100.", "r²SCAN relaxation and single point, in our DFT code, 2 runs (174 to 175 atoms): 12 to 13 s each on one H100.", "single points in r²SCAN, HSE06, DD-PBE0, HISS, with the search for lower states, in our DFT code (174 atoms): 123 s on one H100.", "single points in HSE06, with the search for lower states, in our DFT code (174 atoms): 44 s on one H100."]}